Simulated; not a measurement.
{"material": "amorphous La₁O₁.₀₉N₀.₂₇ on monolayer WS₂", "family": "amorphous insulators on monolayer channels", "design": {"channel": "WS2", "host": "La", "guest": null, "share": 0.1, "nitrogen": 0.2}, "what": "one periodic stack of amorphous La₁O₁.₀₉N₀.₂₇ and monolayer WS₂, with two interfaces", "formula": "La42W12H8N12O49S24", "method": "A stack is periodic, with one perfect trigonal prismatic sheet of 12 formula units between the two faces of a film of the insulator. The film was melted and quenched alone by the learned potential PET-MAD, with every mass set to 25 u, and four hydrogens on each face, which extra anions balance (two H₂O in an oxide). Restraints kept it within 21 Å, the anions apart, and each hydrogen on an anion near its face. That potential, with D3's dispersion, laid the sheet on the film and set the stack's height. Then r²SCAN+rVV10 relaxed its atoms for up to about eight steps at Γ, and r²SCAN at one other k-point lined up the sheet and the film's middle by the potentials at their atoms. The insulator's edges are medians over 6 cells of the glass alone, which PET-MAD quenched and r²SCAN relaxed. They are from PBE0 with 1/ε∞ of exact exchange, in one snapshot of PET-MAD's zero-point and 300 K vibrations. The sheet is cut from the 2H crystal, as r²SCAN+rVV10 relaxes that. Its edges are the free sheet's in HSE06, each moved as spin–orbit coupling moves r²SCAN's. The code is our DFT code, but for the crystal, the spin–orbit shifts and the glass's ε∞, which are VASP's.", "check_against_measurements": {"summary": "This method failed its check, against 20 barriers for holes by photoemission on MoS₂ and WS₂ of one or more layers. A change of insulator was 1.31 eV off (root mean square), where 0.5 was allowed and predicting no change gives 1.28. The values were 1.0 eV off, and the worst, one each of TiO₂ and ZnO, 2.5 eV. Three changes of channel on silica were 0.95 eV off, against 0.57. Six conduction edges by internal photoemission were from 0.4 eV too low to 1.4 eV too high. These figures are from before hydrogen was tethered to the anions in the melt. The channel's gap, which the barrier for electrons subtracts, is unchecked, as are the density, the permittivity and the bonds.", "properties": {}}, "caveats": ["The barriers rest on the dipoles of the film's faces, which the potential and the assumed amount of hydrogen set, and the standard errors leave that out. The potential feels no long-range field, and nothing keeps a film unpolarised. So a stack's barriers are for the film's middle, between faces whose own can differ by 2 eV. An insulator that is grown on a sheet may meet it quite differently, and its screening of the sheet's gap isn't included.", "A stack has a gap if r²SCAN gives it over 0.3 eV at its one k-point. The others are averaged in, and the mean is unsound if they are the majority.", "By our own rule, a cell is partly crystallised if its cations' strongest Bragg peak is over half a perfect crystal's. Glassy ones have 0.15 to 0.4 of it, and some lie between.", "The hybrid's gaps of these glasses can miss those of real films by about 2 eV either way. Silica's is 9.9 eV against a measured 8.9 (Afanas'ev and Stesmans, 2000).", "The quick quench leaves defects in some films, such as molecules of water, or silicon with under four anions."], "this_stack": {"electron_barrier_ev": null, "hole_barrier_ev": null, "r2scan_gap_at_one_k_point_ev": 0.114}, "mean_of_all_stacks": {"electron_barrier_ev": null, "hole_barrier_ev": null, "percent_with_a_gap": 0.0}, "partly_crystallised": false, "strongest_bragg_peak_of_the_cations": 0.281, "closest_pair_across_without_hydrogen": {"atoms": "S–N", "angstrom": 2.38}, "hydrogens_on_no_anion": 0, "quench_ps": 15.0, "structure_from_learned_potential": {"lattice_angstrom": [[10.97, 0.0, 0.0], [-5.485, 9.5, 0.0], [0.0, 0.0, 25.077]], "sites_fractional": [["W", 0.1748, 0.7003, 0.0535], ["S", 0.8418, 0.3688, 0.9908], ["S", 0.8393, 0.3665, 0.1148], ["W", 0.3395, 0.0323, 0.0519], ["S", 0.004, 0.6965, 0.9931], ["S", 0.0063, 0.702, 0.1145], ["W", 0.1727, 0.1998, 0.053], ["S", 0.8405, 0.867, 0.9902], ["S", 0.8397, 0.8666, 0.1159], ["W", 0.3411, 0.5343, 0.0521], ["S", 0.0066, 0.1998, 0.9905], ["S", 0.007, 0.1998, 0.1162], ["W", 0.5058, 0.8656, 0.0526], ["S", 0.1719, 0.5331, 0.9905], ["S", 0.1742, 0.5322, 0.1151], ["W", 0.5077, 0.367, 0.0517], ["S", 0.173, 0.0353, 0.9905], ["S", 0.1757, 0.0349, 0.1154], ["W", 0.6726, 0.7008, 0.053], ["S", 0.3393, 0.3661, 0.9898], ["S", 0.3425, 0.3675, 0.1135], ["W", 0.8405, 0.0336, 0.053], ["S", 0.5069, 0.7001, 0.9898], ["S", 0.5054, 0.6988, 0.1154], ["W", 0.6746, 0.2, 0.0515], ["S", 0.339, 0.8649, 0.99], ["S", 0.3403, 0.868, 0.1158], ["W", 0.8377, 0.5316, 0.0539], ["S", 0.5069, 0.2002, 0.989], ["S", 0.5079, 0.1996, 0.1122], ["W", 0.0069, 0.8688, 0.0531], ["S", 0.6742, 0.5355, 0.9911], ["S", 0.6719, 0.5333, 0.1159], ["W", 0.0063, 0.3656, 0.0532], ["S", 0.674, 0.032, 0.9897], ["S", 0.6726, 0.0334, 0.1148], ["O", 0.8804, 0.9849, 0.5087], ["O", 0.2703, 0.4135, 0.4592], ["O", 0.4979, 0.3426, 0.7684], ["La", 0.51, 0.4728, 0.2308], ["La", 0.787, 0.1673, 0.6676], ["O", 0.9332, 0.3524, 0.7225], ["La", 0.0887, 0.7752, 0.7278], ["La", 0.4016, 0.4412, 0.548], ["O", 0.9636, 0.7051, 0.328], ["N", 0.7979, 0.8361, 0.3919], ["La", 0.8028, 0.5317, 0.6185], ["La", 0.4043, 0.2847, 0.8587], ["La", 0.7005, 0.0337, 0.8267], ["La", 0.4245, 0.352, 0.4065], ["La", 0.3195, 0.8762, 0.8437], ["O", 0.1894, 0.9947, 0.7808], ["La", 0.7876, 0.7393, 0.4848], ["La", 0.7128, 0.56, 0.7959], ["O", 0.5546, 0.6755, 0.5117], ["O", 0.5351, 0.0801, 0.6601], ["O", 0.1575, 0.2426, 0.5518], ["La", 0.8404, 0.0359, 0.2567], ["O", 0.1884, 0.9824, 0.5619], ["N", 0.1755, 0.7002, 0.6564], ["O", 0.1067, 0.8629, 0.4366], ["O", 0.505, 0.5137, 0.8527], ["O", 0.9013, 0.7265, 0.5661], ["N", 0.8971, 0.2921, 0.4383], ["La", 0.033, 0.3589, 0.5208], ["La", 0.3873, 0.6708, 0.4485], ["O", 0.4831, 0.5894, 0.3797], ["O", 0.3063, 0.7609, 0.3766], ["O", 0.5032, 0.8316, 0.8514], ["O", 0.3985, 0.8751, 0.5766], ["O", 0.3434, 0.1909, 0.6721], ["La", 0.3677, 0.981, 0.4112], ["La", 0.4086, 0.6221, 0.8093], ["O", 0.0095, 0.1795, 0.6545], ["O", 0.9493, 0.6308, 0.7967], ["La", 0.9767, 0.9925, 0.6003], ["O", 0.937, 0.0773, 0.7773], ["O", 0.2848, 0.9852, 0.3233], ["N", 0.7715, 0.5332, 0.4354], ["O", 0.9955, 0.909, 0.685], ["O", 0.1992, 0.1658, 0.3937], ["O", 0.5179, 0.6853, 0.7238], ["La", 0.4686, 0.459, 0.6869], ["La", 0.1555, 0.0919, 0.4884], ["La", 0.0142, 0.9692, 0.8453], ["O", 0.6635, 0.0127, 0.3168], ["O", 0.0052, 0.938, 0.2571], ["La", 0.7093, 0.6001, 0.3509], ["O", 0.6522, 0.1643, 0.5493], ["O", 0.4125, 0.2265, 0.4903], ["O", 0.7344, 0.9371, 0.6279], ["O", 0.4508, 0.2037, 0.2293], ["La", 0.0468, 0.3319, 0.8016], ["O", 0.2457, 0.4031, 0.735], ["La", 0.6195, 0.9379, 0.5437], ["La", 0.1215, 0.4549, 0.6605], ["La", 0.5153, 0.7593, 0.3152], ["La", 0.6831, 0.2914, 0.4705], ["N", 0.8244, 0.2542, 0.2327], ["O", 0.08, 0.5026, 0.3355], ["La", 0.0929, 0.3315, 0.3836], ["La", 0.4277, 0.8165, 0.6709], ["O", 0.324, 0.6502, 0.2618], ["La", 0.0226, 0.933, 0.3592], ["La", 0.1116, 0.4202, 0.2492], ["O", 0.27, 0.3507, 0.2304], ["La", 0.1442, 0.1481, 0.7231], ["O", 0.7291, 0.5989, 0.6982], ["La", 0.8769, 0.7049, 0.2326], ["O", 0.7187, 0.4699, 0.268], ["O", 0.7869, 0.7995, 0.8081], ["O", 0.6636, 0.0084, 0.7375], ["O", 0.4575, 0.3502, 0.315], ["La", 0.7584, 0.0318, 0.4077], ["La", 0.0128, 0.6048, 0.4135], ["O", 0.038, 0.6009, 0.2231], ["N", 0.9569, 0.4429, 0.5905], ["La", 0.6158, 0.2357, 0.2982], ["La", 0.7649, 0.8538, 0.7197], ["La", 0.1981, 0.7515, 0.2947], ["La", 0.4549, 0.1201, 0.7393], ["N", 0.1014, 0.8242, 0.8853], ["N", 0.5127, 0.1146, 0.8374], ["O", 0.1792, 0.2173, 0.8425], ["O", 0.1537, 0.6025, 0.4867], ["O", 0.5564, 0.2129, 0.3891], ["O", 0.5622, 0.4048, 0.5983], ["N", 0.6712, 0.7095, 0.2643], ["La", 0.1493, 0.7443, 0.5657], ["La", 0.9849, 0.5606, 0.8773], ["O", 0.354, 0.5284, 0.6215], ["La", 0.4328, 0.1309, 0.5894], ["N", 0.8732, 0.2774, 0.8628], ["O", 0.3357, 0.8633, 0.7489], ["N", 0.0267, 0.1906, 0.3058], ["O", 0.726, 0.4522, 0.8779], ["O", 0.1866, 0.5839, 0.8358], ["La", 0.2309, 0.1571, 0.2775], ["N", 0.5479, 0.9378, 0.4498], ["H", 0.4542, 0.1659, 0.1949], ["H", 0.7785, 0.219, 0.1961], ["H", 0.0764, 0.623, 0.1875], ["H", 0.8441, 0.3561, 0.2309], ["H", 0.8061, 0.2672, 0.893], ["H", 0.694, 0.4912, 0.9054], ["H", 0.5984, 0.205, 0.8514], ["H", 0.1305, 0.8602, 0.9232]]}, "structure_after_r2scan": {"lattice_angstrom": [[10.97, 0.0, 0.0], [-5.485, 9.5, 0.0], [0.0, 0.0, 25.077]], "sites_fractional": [["W", 0.1947, 0.7556, 0.0509], ["S", 0.866, 0.4231, 0.9895], ["S", 0.8644, 0.4198, 0.1133], ["W", 0.3663, 0.0893, 0.0502], ["S", 0.0323, 0.7552, 0.9877], ["S", 0.0337, 0.7585, 0.1156], ["W", 0.2008, 0.2588, 0.0507], ["S", 0.8677, 0.9228, 0.9872], ["S", 0.8666, 0.9238, 0.1133], ["W", 0.3691, 0.5898, 0.049], ["S", 0.0336, 0.258, 0.9876], ["S", 0.0334, 0.2562, 0.1133], ["W", 0.5338, 0.9227, 0.0493], ["S", 0.1986, 0.59, 0.9875], ["S", 0.2029, 0.5895, 0.112], ["W", 0.5306, 0.4226, 0.0495], ["S", 0.1993, 0.0908, 0.9885], ["S", 0.1996, 0.0894, 0.1129], ["W", 0.7, 0.7574, 0.0506], ["S", 0.3656, 0.4219, 0.9862], ["S", 0.367, 0.4251, 0.1125], ["W", 0.8666, 0.0903, 0.0498], ["S", 0.5354, 0.7568, 0.9866], ["S", 0.5329, 0.7569, 0.1125], ["W", 0.6977, 0.2526, 0.0494], ["S", 0.3633, 0.9204, 0.9875], ["S", 0.3665, 0.9221, 0.1125], ["W", 0.8693, 0.5925, 0.0528], ["S", 0.5315, 0.2555, 0.987], ["S", 0.5341, 0.2575, 0.1114], ["W", 0.0323, 0.9187, 0.0505], ["S", 0.7019, 0.5914, 0.9891], ["S", 0.698, 0.5895, 0.1136], ["W", 0.0334, 0.4227, 0.0509], ["S", 0.7003, 0.0884, 0.9861], ["S", 0.6983, 0.0869, 0.1121], ["O", 0.8689, 0.9621, 0.5069], ["O", 0.267, 0.3768, 0.458], ["O", 0.4877, 0.333, 0.7682], ["La", 0.5188, 0.4255, 0.2275], ["La", 0.7747, 0.1608, 0.6576], ["O", 0.9195, 0.3378, 0.7232], ["La", 0.0787, 0.7653, 0.7278], ["La", 0.3882, 0.4189, 0.5491], ["O", 0.9593, 0.6733, 0.3293], ["N", 0.7827, 0.8078, 0.387], ["La", 0.795, 0.5204, 0.6225], ["La", 0.3692, 0.2619, 0.8522], ["La", 0.683, 0.0183, 0.8274], ["La", 0.4204, 0.3232, 0.4067], ["La", 0.3064, 0.8773, 0.8454], ["O", 0.1912, 0.9984, 0.7816], ["La", 0.7803, 0.7138, 0.4827], ["La", 0.6861, 0.5613, 0.7994], ["O", 0.5418, 0.6482, 0.5105], ["O", 0.519, 0.0607, 0.6603], ["O", 0.1481, 0.2155, 0.5523], ["La", 0.8501, 0.0218, 0.2574], ["O", 0.1786, 0.9634, 0.5625], ["N", 0.156, 0.6861, 0.6561], ["O", 0.072, 0.8277, 0.444], ["O", 0.4712, 0.4961, 0.8511], ["O", 0.8913, 0.7094, 0.5671], ["N", 0.8921, 0.2653, 0.4425], ["La", 0.0116, 0.3225, 0.5277], ["La", 0.3784, 0.6391, 0.4453], ["O", 0.4766, 0.5555, 0.3779], ["O", 0.2623, 0.7327, 0.3901], ["O", 0.4793, 0.8244, 0.8561], ["O", 0.3856, 0.8584, 0.576], ["O", 0.3354, 0.1793, 0.6716], ["La", 0.3658, 0.9661, 0.417], ["La", 0.3892, 0.6207, 0.8073], ["O", 0.9917, 0.1639, 0.6507], ["O", 0.9391, 0.682, 0.8095], ["La", 0.9649, 0.9698, 0.5981], ["O", 0.9257, 0.0629, 0.7758], ["O", 0.3363, 0.9787, 0.3219], ["N", 0.7638, 0.5071, 0.4375], ["O", 0.9836, 0.8956, 0.6864], ["O", 0.2009, 0.1282, 0.3909], ["O", 0.5013, 0.6703, 0.7235], ["La", 0.4592, 0.4468, 0.6872], ["La", 0.1455, 0.068, 0.487], ["La", 0.9874, 0.9404, 0.839], ["O", 0.6654, 0.9868, 0.3149], ["O", 0.0095, 0.9112, 0.2577], ["La", 0.7065, 0.5483, 0.3502], ["O", 0.6575, 0.1403, 0.5542], ["O", 0.4061, 0.188, 0.4892], ["O", 0.7169, 0.9192, 0.6282], ["O", 0.4376, 0.1563, 0.2248], ["La", 0.028, 0.313, 0.803], ["O", 0.2293, 0.3884, 0.7394], ["La", 0.6031, 0.9063, 0.5428], ["La", 0.1092, 0.4443, 0.6636], ["La", 0.5361, 0.7274, 0.3115], ["La", 0.6828, 0.2725, 0.474], ["N", 0.8391, 0.2384, 0.2316], ["O", 0.092, 0.4773, 0.3374], ["La", 0.0844, 0.3008, 0.3869], ["La", 0.4148, 0.804, 0.6706], ["O", 0.3305, 0.6388, 0.2643], ["La", 0.0039, 0.895, 0.361], ["La", 0.124, 0.4039, 0.2517], ["O", 0.2763, 0.3239, 0.2309], ["La", 0.1316, 0.1364, 0.718], ["O", 0.72, 0.5898, 0.7032], ["La", 0.8829, 0.6751, 0.2346], ["O", 0.7212, 0.4291, 0.2666], ["O", 0.7376, 0.7967, 0.8125], ["O", 0.6456, 0.9965, 0.7398], ["O", 0.4608, 0.3153, 0.3141], ["La", 0.7474, 0.0062, 0.4091], ["La", 0.0139, 0.5796, 0.4192], ["O", 0.0608, 0.5987, 0.2213], ["N", 0.9253, 0.4038, 0.5969], ["La", 0.5891, 0.1723, 0.3002], ["La", 0.7502, 0.8489, 0.718], ["La", 0.2079, 0.7336, 0.3011], ["La", 0.4476, 0.109, 0.7391], ["N", 0.1142, 0.8572, 0.902], ["N", 0.4969, 0.1059, 0.8409], ["O", 0.1404, 0.188, 0.8526], ["O", 0.1452, 0.565, 0.4928], ["O", 0.5657, 0.188, 0.3911], ["O", 0.555, 0.3914, 0.5992], ["N", 0.668, 0.6638, 0.2592], ["La", 0.1394, 0.7286, 0.5634], ["La", 0.9694, 0.558, 0.8767], ["O", 0.3358, 0.5048, 0.6223], ["La", 0.4211, 0.1117, 0.5889], ["N", 0.8575, 0.2902, 0.8636], ["O", 0.3224, 0.846, 0.7507], ["N", 0.0311, 0.1717, 0.3057], ["O", 0.7098, 0.4493, 0.8798], ["O", 0.1559, 0.574, 0.8322], ["La", 0.231, 0.1291, 0.2812], ["N", 0.5343, 0.9059, 0.4492], ["H", 0.4214, 0.1013, 0.193], ["H", 0.7985, 0.2224, 0.1939], ["H", 0.1239, 0.6385, 0.1914], ["H", 0.8405, 0.3296, 0.2419], ["H", 0.7746, 0.2803, 0.8861], ["H", 0.6637, 0.4827, 0.9039], ["H", 0.5846, 0.2024, 0.8478], ["H", 0.179, 0.9527, 0.9206]]}, "definitions": "The barrier for holes is the channel's valence edge less the insulator's, and that for electrons is the insulator's conduction edge less the channel's. By our own rule, the glass's valence edge passes over one filled level for every 20 anions, which in oxides usually puts it 0.2 to 0.7 eV under the highest, and with nitrogen can put it further. Its conduction edge passes over up to as many empty levels that are spread over fewer than ten atoms.", "notes_on_the_results": {"why_null": "Most of this design's stacks have no gap, so charge can cross their interfaces and pin the line-up. The mean barriers are left null, as are those of each stack with no gap."}, "run_times": ["r²SCAN and HSE06 on the channel in our DFT code, 2 runs (3 to 12 atoms): 22 to 28 s each on 16 vCPUs (AMD EPYC, Intel Xeon).", "melt, quench and vibrations of the glass with PET-MAD, 6 runs (92 atoms): 1,346 to 2,414 s each on 4 vCPUs (AMD EPYC).", "r²SCAN relaxation of the glass in our DFT code, 6 runs (92 atoms): 142 to 926 s each on 16 vCPUs (AMD EPYC, Intel Xeon).", "levels of the glass in our DFT code, once with HSE06 and twice with dielectric-dependent PBE0, 6 runs (92 atoms): 283 to 610 s each on 16 vCPUs (AMD EPYC, Intel Xeon).", "melt and quench of the film with PET-MAD, 16 runs (111 atoms): 1,214 to 1,826 s each on 4 vCPUs (AMD EPYC).", "relaxation of the sheet on the film with PET-MAD and D3, 16 runs (147 atoms): 269 to 504 s each on 4 vCPUs (AMD EPYC).", "r²SCAN+rVV10 relaxation of the stack in our DFT code, 16 runs (147 atoms): 82 to 388 s each on 16 vCPUs (AMD EPYC, Intel Xeon)."]}